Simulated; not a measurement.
{"formula": "NiGaV3Se8", "space_group": "R3m", "property": "dielectric response", "method": {"name": "PBEsol+U (U = 6.2 eV on Ni and 2.4 eV on V) perturbation theory, at 0 K", "program": "dft", "known_error": "In our tests of PBEsol on magnetic insulators, nearly all with a U, the electronic permittivity was typically 17% above the measured one (17 crystals, whose mean errors ran from 5 to 40%), and the static one typically 15% off, mostly too high, and at worst by about 43% (19, many measured at room temperature)."}, "notes": ["The remaining notes are on the crystal's structure and ground state.", "r²SCAN's large moments can open a gap in a chalcogenide or pnictide of Fe, Co or Ni that is really a metal, as FeSe is, though a real gap may also be over twice as wide.", "r²SCAN can choose the wrong magnetic order, or give one to a crystal that really has none."], "caution": "The crystal's structure or ground state is in some doubt; see the notes after the results.", "values": {"static_permittivity": null, "electronic_permittivity": null, "ionic_permittivity": null, "refractive_index": null, "principal_refractive_indices": null, "birefringence": null, "reflectance_below_the_gap": null, "electronic_polarisability_Å3_per_formula_unit": null, "static_permittivity_tensor": null, "electronic_permittivity_tensor": null, "born_charges_e": null, "infrared_active_frequencies_cm-1": null, "permittivity_that_each_adds": null, "other_optical_frequencies_cm-1": null, "highest_polar_longitudinal_frequency_cm-1": null}, "structure": {"cell": {"a": 7.232, "c": 17.883}, "sites": [["Ni", "3a", 0, 0, 0], ["Ga", "3a", 0, 0, 0.3799], ["V", "9b", 0.1434, 0.8566, 0.8439], ["Se", "3a", 0, 0, 0.2439], ["Se", "3a", 0, 0, 0.7518], ["Se", "9b", 0.1521, 0.8479, 0.0923], ["Se", "9b", 0.1671, 0.8329, 0.5908]], "relaxed_in": "r²SCAN", "starting_structure": "a calculated one, made by putting other elements into a structure from the Materials Project or the Crystallography Open Database and relaxing it with the learned potential PET-OMat"}, "ground_state": {"method": "r²SCAN", "program": "dft", "energy_above_hull_meV_per_atom": 5, "magnetic_order": "antiferromagnetic", "kind_of_order_is_decided_in_this_method": false}, "notes_on_the_results": {"notes": ["No permittivity is given. In r²SCAN the gap is under 0.3 eV, so the crystal was relaxed again in PBEsol+U, with a U of 6.2 eV on Ni and 2.4 eV on V. These results are for that crystal, and the structure that is given is the one from which it began. The new cell is 2.1% smaller. In PBEsol+U the crystal has no gap, so it screens a steady field completely.", "The remaining notes are on the crystal's structure and ground state.", "The magnetic order is undecided, since the lowest states are too close to rank with confidence.", "The Ni ions lie on a symmetry axis and, by a rough count from the net moment, may have their d level partly filled, and no run started from a Jahn–Teller distortion that alternates from ion to ion. So r²SCAN could have missed a gap that needs such a distortion, or an order of the orbitals or charges."]}, "run_times": {"this_property": ["r²SCAN+U single point, 6 runs (26 atoms, 25 k-points, spin-polarised): 33 s to 1.8 min each on 4 vCPUs (AMD EPYC), summing to 7.0 min.", "r²SCAN+U single point (26 atoms, 196 k-points, spin-polarised): 66 s on 16 vCPUs (AMD EPYC).", "r²SCAN+U search for the lowest filling of the orbitals (26 atoms, 4 k-points, spin-polarised, light settings): 28 s on 4 vCPUs (AMD EPYC).", "r²SCAN+U relaxation (26 atoms, 108 k-points, spin-polarised, 7 steps): 79 s on 16 vCPUs (AMD EPYC).", "PBEsol+U single point, 6 runs (26 atoms, 25 k-points, spin-polarised): 27 s to 1.7 min each on 4 vCPUs (AMD EPYC), summing to 6.7 min.", "PBEsol+U single point (26 atoms, 196 k-points, spin-polarised): 55 s on 16 vCPUs (AMD EPYC).", "PBEsol+U search for the lowest filling of the orbitals (26 atoms, 4 k-points, spin-polarised, light settings): 30 s on 4 vCPUs (AMD EPYC).", "PBEsol+U relaxation (26 atoms, 108 k-points, spin-polarised, 6 steps): 55 s on 16 vCPUs (AMD EPYC).", "PBEsol+U single point with band energies, 2 runs (26 atoms, 196 k-points, spin-polarised): 59 s (bands at 11 k-points) and 1.8 min (bands at 68 k-points) on 16 vCPUs (AMD EPYC).", "Together these used 2.8 vCPU-hours."]}}